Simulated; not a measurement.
{"formula": "HfZrO4", "space_group": "P-4m2", "property": "point defect", "of": {"defect": "N on O's site", "site": ["O", "2g", 0, 0.5, 0.6979]}, "method": {"name": "HSE06 supercell at one k-point, with the atoms held where r²SCAN left them after a search in PBEsol, and corrected for its size", "program": "VASP 6.6.1, with our DFT code for the band gap and the permittivities, and pydefect 0.10.1 for the correction", "known_error": "Only two deep acceptors' levels were checked, which were 0.06 and 0.13 eV deeper than measured."}, "notes": ["The remaining notes are on the crystal's structure and ground state.", "The gap in r²SCAN is typically 20 to 30% too narrow, by our tests."], "caution": "Some of these results are doubtful; see the notes after them.", "values": {"host_band_gap_eV": 5.96, "stable_charges": [3, 1, -1], "further_charges_may_be_stable": true, "transition_levels": [{"charges": "+3/+1", "above_valence_band_eV": 2.0, "below_conduction_band_eV": 3.96}, {"charges": "+1/-1", "above_valence_band_eV": 2.43, "below_conduction_band_eV": 3.53}]}, "structure": {"cell": {"a": 3.589, "c": 5.215}, "sites": [["Hf", "1a", 0, 0, 0], ["Zr", "1c", 0.5, 0.5, 0.5], ["O", "2g", 0, 0.5, 0.1951], ["O", "2g", 0, 0.5, 0.6979]], "relaxed_in": "r²SCAN", "starting_structure": "an ordered model of a disordered alloy, made by putting other elements into a structure from the Materials Project or the Crystallography Open Database and relaxing it with the learned potential PET-OMat"}, "ground_state": {"method": "r²SCAN", "program": "our DFT code", "energy_above_hull_meV_per_atom": 38, "magnetic_order": "none"}, "notes_on_the_results": {"notes": ["Charges from +3 to −1 were calculated, in a supercell of 60 atoms whose images lie 9.6 Å apart. There, at one mean-value k-point, away from Γ, VASP relaxed 16 defect structures with PBEsol, and then, with r²SCAN, the best at each charge that the defect held. A relaxation stops, often at its first step in the second functional, once it is predicted to gain under 4 meV more in the first or 8 meV in the second, and that gain is counted. One that runs out of steps may have up to 50 meV left. The size correction (after Kumagai and Oba) uses a static permittivity of 17 to 104 by axis. Of two sites it is on the one that is lowest at a charge of −1, by 0.04 eV in PBEsol. Its other charges were started only there, and on another site its levels may differ.", "VASP then ran HSE06 on five of the defect's structures and on the perfect cell, with the atoms held. Those are the states that were stable in r²SCAN or might become so, and the hybrid hasn't tested any other charge. The valence-band top is the perfect cell's highest level, moved by r²SCAN's step from its k-point to the true top, and the gap of 6.0 eV is HSE06's by our DFT code. These values leave out spin–orbit coupling, which hardly changes the ground state's gap.", "As the Fermi level rises through the gap, the defect's charge goes from +3 to +1, then −1. (+3/+1) lies 2.00 eV above the valence-band top and 3.96 eV below the conduction-band bottom. It takes more than one electron at once (negative U), and there the charge +2 lies 0.15 eV higher. (+1/−1) lies 2.43 eV above the valence-band top and 3.53 eV below the conduction-band bottom. It takes more than one electron at once (negative U), and there the charge 0 lies 0.86 eV higher.", "Counting from the valence-band top, the study from r²SCAN's energies, in the same gap, has (+3/+1) at 1.86 eV; (+1/−1) at 2.29 eV.", "At a charge of −1, it has 2 Zr at 2.04 Å and 2 Hf at 2.25 Å, where O had 2 Zr at 2.07 Å and 2 Hf at 2.39 Å. At a charge of +1, it has 1 O at 1.46 Å, 2 Zr at 2.10 Å and 2 Hf at 2.53 Å, where O had 2 Zr at 2.07 Å and 2 Hf at 2.39 Å, and one O atom has moved 1.1 Å towards the defect's site. At a charge of +3, it has 2 O at 1.44 Å and 2 Zr at 2.14 to 2.21 Å, where O had 2 Zr at 2.07 Å and 2 Hf at 2.39 Å (of which 2 Hf are now 3.41 to 3.91 Å away), and lies 1.6 Å off the site, and one O atom has moved 0.8 Å towards the defect's site.", "No charge more positive than +3 was calculated, though it may reach one, so a level may be missing. Only the nearest neighbours are listed, so longer bonds may be left out.", "HSE06 often makes so wide a gap too narrow, by a few tenths of an eV or, in the widest, by over 2 eV, so levels may lie further from one edge or both than is given, and one just inside the true gap may be missed."]}, "run_times": {"this_property": ["Our DFT code, r²SCAN single point (6 atoms, 150 k-points): 4 s on 4 vCPUs (AMD EPYC).", "Our DFT code, HSE06 single point with band energies (6 atoms, 72 k-points, bands at 2 k-points): 11 s on 16 vCPUs (AMD EPYC).", "Our DFT code, r²SCAN single point with band energies (6 atoms, 256 k-points, bands at 4 k-points): 5 s on 4 vCPUs (AMD EPYC).", "Our DFT code, r²SCAN DFPT Γ-point phonons, permittivity and Born charges with their ground state (6 atoms, 150 k-points, further k-points of its own for the field's response): 18 s on 4 vCPUs (AMD EPYC).", "pydefect, finite-size charge corrections, 21 runs: 2 to 3 s each on 4 vCPUs (AMD EPYC), summing to 45 s.", "Its runs, timed or not, include those on the perfect crystal, and the semilocal search for the defect's structures."]}}